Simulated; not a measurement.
{"formula": "Y2NiPd", "space_group": "Pmn2_1", "property": "orbital make-up of the electronic states", "method": {"name": "r²SCAN, with Löwdin's projections of the states", "program": "our DFT code", "known_error": "In our tests on 61 crystals, our DFT code and VASP agreed within 0.05 eV on a centre and 1 point on a share nine times in ten, but another choice of orbitals often changes a share by 10 to 60% of itself, and typically moves a centre by 0.1 eV, or by 0.3 for an early metal's d and 0.7 for a metal's p."}, "notes": ["Our DFT code projects the states on free atoms' orbitals, made orthogonal by Löwdin's method, and our own script averages over energy, so counts and shares are approximate.", "A shell's centre is the mean energy of the middle 80% of its filled states, over all its element's atoms, and its marks are the means around their 10% and 90% points. Its count includes its share of the bonds, so a formally empty shell has one too.", "Energies are from the Fermi level, and states are counted down to −12 eV, or −17 for Y 4d. A shell may have gaps between its marks, so its centre is a mean and needn't be a level. Weight in a distant band can pull a mark far out, and the centre too.", "Densities of states are of both spins, and are converged to about 5%, except beside narrow peaks and in dips. Those at the Fermi level are averaged over about 0.1 eV, so beside a steep edge they take in its tail.", "The rest of the states lies in shells that aren't named, such as most elements' outer s, or in no orbital, as between the atoms. Most metals' empty p shells aren't projected on, so their neighbours' counts and shares take in part of that weight.", "The d shell of Y is wide enough to take in part of the neighbours' states, so its weight in the filled states and at the Fermi level can be too high."], "caution": "The crystal's structure or ground state is in some doubt; see the notes after the results.", "structure": {"cell": {"a": 4.348, "b": 7.082, "c": 5.512}, "sites": [["Y", "2a", 0, 0.0642, 0], ["Y", "2a", 0, 0.5728, 0.2255], ["Ni", "2a", 0, 0.2123, 0.5023], ["Pd", "2a", 0, 0.7099, 0.7261]], "relaxed_in": "r²SCAN", "starting_structure": "a calculated one from the Open Quantum Materials Database"}, "values": {"filled_shells": {"Y 4d": {"electrons_per_atom": 2.0, "centre_eV": -2.08, "lower_mark_eV": -4.1, "upper_mark_eV": -0.3}, "Ni 3d": {"electrons_per_atom": 8.9, "centre_eV": -1.6, "lower_mark_eV": -2.5, "upper_mark_eV": -1.2}, "Pd 4d": {"electrons_per_atom": 9.3, "centre_eV": -3.66, "lower_mark_eV": -4.2, "upper_mark_eV": -2.4}}, "states_at_the_fermi_level_per_eV_per_atom": 0.72, "mean_states_per_eV_per_atom_in_ranges_from_the_fermi_level": {"−1.5 to 0 eV": 1.0, "−0.3 to 0 eV": 0.6, "0 to 0.3 eV": 0.72, "0 to 1.5 eV": 0.86}, "shares_at_the_fermi_level_percent": {"Y 4d": 62, "Ni 3d": 11, "Pd 4d": 4, "the rest": 24}, "states_at_the_fermi_level_per_eV_per_atom_of_its_element": {"Y 4d": 0.9, "Ni 3d": 0.31, "Pd 4d": 0.11}}, "ground_state": {"method": "r²SCAN", "program": "our DFT code", "energy_above_hull_meV_per_atom": 20, "magnetic_order": "none"}, "notes_on_the_results": {"notes": ["Within 1.5 eV of the Fermi level the density of states, per eV and atom and averaged over about 0.1 eV, is highest (4.44) at the lower end of that range. Within 1.5 eV of the Fermi level it is lowest (0.27) at −0.95 eV.", "The remaining notes are on the crystal's structure and ground state.", "Another structure of this formula, one from OQMD in space group P2_1/m, lies 8 meV per atom below the crystal."]}, "run_times": {"this_property": ["Our DFT code, r²SCAN single point with density of states (8 atoms, 280 k-points, 1,800-point k-mesh for the density of states): 98 s on 16 vCPUs (Intel Xeon)."]}}